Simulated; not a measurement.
{"formula": "RbCaHgCl5", "space_group": "C2/c", "property": "relaxed structure and formation energy", "method": {"name": "r²SCAN+rVV10", "program": "dft"}, "notes": ["A learned potential took the relaxation's first steps, and DFT finished it. No distortion of lower symmetry was looked for, except any that an order of spins or orbitals brings, so the crystal may be unstable against one.", "The values with spin–orbit coupling rest on a further run, with no atom moved. All the others leave it out.", "The hull is built from a list of measured and predicted phases of these elements, in the same method. Most of those were relaxed by a learned potential and then loosely by DFT, which in a few left the potential's cell as it was.", "A label such as Cl1 counts that element's sites, in the structure's order.", "The formation energy is relative to bcc Rb, fcc Ca, solid Hg and Cl₂ molecules.", "Our list of phases has no other structure of this formula, so none was compared.", "The gap of a halide in r²SCAN+rVV10 is typically 25 to 35% too narrow, by our tests."], "structure": {"cell": {"a": 8.839, "b": 12.113, "c": 9.805, "beta": 111.01}, "sites": [["Rb", "4e", 0, 0.3457, 0.25], ["Ca", "4a", 0, 0, 0], ["Hg", "4e", 0, 0.6822, 0.25], ["Cl", "4e", 0, 0.0796, 0.25], ["Cl", "8f", 0.1178, 0.2074, 0.5975], ["Cl", "8f", 0.1836, 0.4365, 0.9554]], "relaxed_in": "r²SCAN+rVV10", "before_relaxation": {"source": "a calculated one from the Alexandria database", "space_group": "C2/c", "cell": {"a": 9.218, "b": 12.487, "c": 10.104, "beta": 112.8}, "sites": [["Rb", "4e", 0, 0.3359, 0.25], ["Ca", "4a", 0, 0, 0], ["Hg", "4e", 0, 0.684, 0.25], ["Cl", "4e", 0, 0.0724, 0.25], ["Cl", "8f", 0.11, 0.2059, 0.5993], ["Cl", "8f", 0.1862, 0.4432, 0.9393]]}}, "values": {"formation_energy_eV_per_atom": -1.926, "energy_above_hull_meV_per_atom": 48, "cohesive_energy_eV_per_atom": 3.22, "band_gap_eV": 3.44, "gap_is_direct": true, "least_direct_gap_eV": 3.44, "density_g_per_cm3": 3.41, "volume_Å3_per_atom": 30.63, "magnetic_order": "none", "formation_energy_with_spin_orbit_eV_per_atom": -1.924, "band_gap_with_spin_orbit_eV": 3.42, "least_direct_gap_with_spin_orbit_eV": 3.42, "dimensions_of_bonding": 3, "is_polar": false, "nearest_neighbours_Å": {"Hg–Cl": 2.5, "Ca–Cl": 2.63, "Rb–Cl": 3.22}, "neighbours": {"Rb": "9 Cl at 3.22 to 3.94 Å", "Ca": "6 Cl (2 at 2.63, 2 at 2.76 and 2 at 2.78 Å) [CaCl₆ octahedron, angles 82 to 98°]", "Hg": "4 Cl (2 at 2.50 and 2 at 2.53 Å) [HgCl₄ tetrahedron, angles 97 to 120°]", "Cl1": "2 Ca at 2.63 Å (137° apart) and 1 Rb at 3.22 Å", "Cl2": "1 Hg at 2.50 Å, 1 Ca at 2.76 Å and 2 Rb at 3.23 and 3.60 Å", "Cl3": "1 Hg at 2.53 Å, 1 Ca at 2.78 Å and 2 Rb at 3.36 and 3.94 Å"}, "lowest_mixture_of_other_formulas": [{"formula": "RbCaCl3", "space_group": "Pnma", "share_of_atoms": 0.5, "formation_energy_eV_per_atom": -2.646, "structure_is_from": "Alexandria"}, {"formula": "RbHg5Cl11", "space_group": "C2/m", "share_of_atoms": 0.425, "formation_energy_eV_per_atom": -1.037, "structure_is_from": "the Materials Project"}, {"formula": "CaCl2", "space_group": "Pbca", "share_of_atoms": 0.075, "formation_energy_eV_per_atom": -2.808, "structure_is_by_analogy": true}], "energy_above_that_mixture_meV_per_atom": 48}, "notes_on_the_results": {"notes": ["Through its 6 Cl, Ca shares corners with 2 Ca (Ca–Cl–Ca 137°) and 4 Hg. Through its 4 Cl, Hg shares corners with 4 Ca. That count leaves out Rb.", "No moments survive from a start with parallel spins.", "The band gap is direct, at Γ."], "on_the_method": {"known_error": "On compounds with a large volume per atom in our tests, it missed measured formation enthalpies by 0.06 eV per atom and volumes by 1.7% on average. Its competing phases and elements may have used any of our builds. Put on one zero, their energies agreed within 0.13 meV per atom in nine of ten, but about one magnetic run in fifty ended in another state."}}, "run_times": {"relaxation_and_ground_state": ["The learned potential PET-MAD, first guess at the structure, which DFT may not use (16 atoms): 14 s on 4 vCPUs (AMD EPYC).", "r²SCAN+rVV10 single point, 2 runs (16 atoms): 13 s (96 k-points) and 20 s (3×3×3 k-mesh, spin-polarised) on 16 vCPUs (Intel Xeon).", "r²SCAN+rVV10 single point (16 atoms, 16 k-points): 16 s on 4 vCPUs (Intel Xeon).", "r²SCAN+rVV10 relaxation (16 atoms, 3×3×3 k-mesh, 5 steps): 6 s on 16 vCPUs (AMD EPYC).", "r²SCAN+rVV10 single point with band energies (16 atoms, 3×3×3 k-mesh, bands at 55 k-points): 18 s on 16 vCPUs (Intel Xeon).", "r²SCAN+rVV10 single point with band energies (16 atoms, 3×3×3 k-mesh, bands at 5 k-points): 28 s on 4 vCPUs (Intel Xeon).", "r²SCAN+rVV10+SOC single point with band energies (16 atoms, 16 k-points, bands at 10 k-points): 15 s on 16 vCPUs (Intel Xeon).", "Together these used 23 vCPU-minutes."]}}